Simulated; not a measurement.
{"formula": "LaNiRh", "space_group": "P-6m2", "property": "optical response and colour of a metal", "method": {"name": "r²SCAN", "program": "dft", "known_error": "In our tests on 21 metals, its reflectance near 633 nm missed the measured one by 4 percentage points in the median, but by 19 to 28 in copper, TiN and AuAl₂, and in an earlier test by 38 in VN."}, "notes": ["The spectrum is that of independent particles, without local fields or spin–orbit coupling. The free electrons' damping isn't calculated, but taken as 0.1 eV. The transitions between bands are smeared by 0.1 eV, and their lifetimes, which would smooth peaks and dips, are left out.", "A reflectance is a flat surface's at normal incidence, and the colour is that of its mirror reflection in daylight. They and ε are means over polarisations. The film is free-standing and has that mean ε, and the sunlight is AM1.5G. The sphere is far smaller than the wavelength, and a value for a range is a mean over photon energy. The dip is the lowest clear local minimum from 390 to 750 nm, and its place is only rough.", "r²SCAN misplaces the f levels of La, so the transitions from or to them are unreliable.", "The lowest plasmon is taken as the first energy at which ε₁ rises through zero with an ε₂ under 2, or under 5 if that zero is sharp. The strongest peak of energy loss can lie far higher. Over 8 eV ε₁ often grazes zero, so the plasmon can be many eV wide, and another zero could have counted. Its energy hasn't been tested against measurement."], "structure": {"cell": {"a": 4.147, "c": 4.076}, "sites": [["La", "1a", 0, 0, 0], ["Ni", "1d", "1/3", "2/3", 0.5], ["Rh", "1f", "2/3", "1/3", 0.5]], "relaxed_in": "r²SCAN", "starting_structure": "a calculated one from the Alexandria database"}, "values": {"unscreened_plasma_energy_of_free_electrons_eV": 2.11, "least_unscreened_plasma_energy_over_polarisations_eV": 2.02, "polarisation_of_plasmon_and_onset": "along c", "lowest_plasmon_eV": 9.94, "interband_onset_eV": null, "reflectance_percent": {"450 nm": 59, "550 nm": 59, "633 nm": 57, "650 nm": 58}, "permittivity_at_633_nm": {"ε1": 2.8, "ε2": 28}, "dip_in_reflectance": {"wavelength_nm": 480, "reflectance_percent": 55}, "interband_ε2": {"0.5 eV": 22, "0.75 eV": 29, "1 eV": 40, "1.25 eV": 39, "1.5 eV": 40, "2 eV": 28, "3 eV": 18, "5 eV": 7.4}, "colour_CIELAB": {"L*": 81, "a*": 0, "b*": 0, "C*": 0}, "sunlight_absorbed_by_an_opaque_piece_percent": 41, "daylight_through_a_10_nm_film_percent": 16, "width_of_hyperbolic_range_eV": 0.0, "absorption_of_a_small_sphere_in_water_um2_per_um3": {"400 to 700 nm": 11, "700 to 1350 nm": 3.1}, "mean_interband_ε2_from_800_to_2500_nm": 35}, "ground_state": {"method": "r²SCAN", "program": "dft", "energy_above_hull_meV_per_atom": 68, "magnetic_order": "none"}, "notes_on_the_results": {"notes": ["The free electrons' plasma energy is 2.11 eV (2.0 across c and 2.3 along c). The plasmon is given for light polarised along c, where the crystal conducts best. That polarisation's ε₁ first rises through zero at 0.35 eV, but with an ε₂ of 17 that is too damped to count as a plasmon. The lowest zero that is sharp, or has little loss, is the plasmon at 9.94 eV.", "Up to 8 eV, the mean ε₂ of the transitions between bands has a local peak of 40 at 1.1 eV. For light polarised along c, the ε₂ of the transitions between bands is already over 1 at 0.3 eV, the lowest energy that is looked at, so no onset is given. A clear window, in which it stays under 1 just above the plasmon, is looked for only where the plasmon lies under 5 eV.", "At 633 nm, by axis, ε is −0.58 + 31i across c and 9.6 + 21i along c. Depending on the polarisation, it reflects 61% across c and 50% along c, a contrast of 11 points.", "The absorption of a small sphere of it in water has no strong, clear peak between 0.5 and 5 eV, but rises to 66 μm² per μm³ by 5 eV. The sphere's plasmon needs ε₁ near −3.5 and a small ε₂.", "From 1.81 eV to 2.63 eV, ε₁ is negative for one polarisation and positive for another, and that is the widest of several such stretches. But to count as hyperbolic it has to be larger in size than ε₂ in both, and no such range is 0.05 eV wide. Within that stretch it comes nearest at 2.30 eV, where ε is −5.5 + 26i across c and 5.5 + 25i along c.", "The remaining notes are on the crystal's structure and ground state.", "Another structure of this formula, one from Alexandria in space group Imma, lies 42 meV per atom below the crystal."]}, "run_times": {"this_property": ["r²SCAN single point with independent-particle optics (3 atoms, 11×11×11 k-mesh, 65 bands, k·p interpolation between the k-points): 53 s on 4 vCPUs (Intel Xeon)."]}}